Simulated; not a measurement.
{"formula": "La2Rh3IrGe4", "space_group": "P-4m2", "property": "surface energy and work function", "of": {"face": "(0 0 1)", "terminations": ["La, with Ge at 1.34 Å beneath it as cut", "Ge, with 2 Rh at 1.29 Å beneath it as cut"]}, "method": {"name": "r²SCAN on a slab", "program": "dft", "known_error": "In our r²SCAN tests, work functions were 0.2 eV too low on average and up to 0.7 (37 faces of 16 crystals), and five elements' mean surface energies within 21% of measurement; compounds' are untested."}, "notes": ["The surface stress is rough: in our test on one face of a metal, it went from 0.8 to 1.9 N/m with the mesh and the thickness.", "The cut breaks 22.8 La–Ge (3.27 Å), 22.8 La–Rh (3.40 Å) and 5.7 Ge–Ge (2.73 Å) bonds per nm², for the two new faces together.", "The slab's two sides differ, so its energy and stress are their means, and any pair of numbers is in the order of the terminations.", "The slab is bare and stoichiometric. A learned potential (PET-OMat) chose its cut and starting positions, from which r²SCAN relaxed it, with its middle held. A reconstruction may have been missed, and no other thickness was tried.", "The values leave out spin–orbit coupling."], "values": {"mean_surface_energy_J_per_m2": 1.12, "work_function_eV": [2.35, 4.68], "mean_tensile_surface_stress_averaged_over_directions_N_per_m": 0.7, "outer_atoms_move_out_from_slab_middle_A": [{"La": -0.29}, {"Ge": -0.12}]}, "structure": {"cell": {"a": 4.191, "c": 10.647}, "sites": [["La", "2g", 0, 0.5, 0.2512], ["Rh", "1a", 0, 0, 0], ["Rh", "1b", 0.5, 0.5, 0], ["Rh", "1c", 0.5, 0.5, 0.5], ["Ir", "1d", 0, 0, 0.5], ["Ge", "2g", 0, 0.5, 0.6226], ["Ge", "2g", 0, 0.5, 0.879]], "relaxed_in": "r²SCAN", "starting_structure": "a calculated one from the Materials Project", "slab": {"atoms": 10, "thickness_A": 10.6, "surface_cell": {"a": 4.19, "b": 4.19, "gamma": 90.0}}}, "ground_state": {"method": "r²SCAN", "program": "dft", "energy_above_hull_meV_per_atom": 0, "magnetic_order": "none"}, "notes_on_the_results": {"notes": ["Another cut of this face gives 1.24 J/m², as the mean of its two sides."]}, "run_times": {"this_property": ["The learned potential PET-OMat, first guess at the structure, which DFT may not use (10 atoms): 14 s on 4 vCPUs (AMD EPYC).", "The learned potential PET-OMat, screening and relaxations of candidate slabs, 3 runs (at most 112 atoms): from 31 s (1 face) to 3.0 min (13 faces) on 16 vCPUs, summing to 4.5 min.", "r²SCAN relaxation in a fixed cell, 5 runs (cell with vacuum): from 19 s (10 atoms, 81 k-points, 4 steps) to 3.4 min (30 atoms, 36 k-points, 7 steps) on 16 vCPUs (Intel Xeon), summing to 9.2 min.", "r²SCAN single point (10 atoms, 169 k-points, cell with vacuum): 63 s on 4 vCPUs (Intel Xeon).", "r²SCAN single point, 8 runs: from 23 s (10 atoms, 1,183 k-points) to 2.5 min (30 atoms, 65 k-points, cell with vacuum) on 16 vCPUs (Intel Xeon), summing to 9.0 min.", "Together these used 6.2 vCPU-hours.", "These runs were for 5 cuts of its faces together."]}}